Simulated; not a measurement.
{"formula": "Ba5Sb4", "space_group": "Cmce", "property": "point defect", "of": {"defect": "Te on Sb's site", "site": ["Sb", "8d", 0.1987, 0, 0]}, "method": {"name": "r²SCAN+rVV10 supercell at one k-point, searched from several starting structures in PBEsol, corrected for its size, and set against HSE06's band edges", "program": "VASP 6.6.1, with our DFT code for the band edges and the permittivity, and pydefect 0.10.1 for the correction"}, "notes": ["Charges from +1 to −1 were calculated, in a supercell of 54 atoms whose images lie 12.8 Å apart. There, at one mean-value k-point, away from Γ, VASP relaxed twelve defect structures with PBEsol, and then, with r²SCAN+rVV10, the best at each charge that the defect held. A relaxation stops, often at its first step in the second functional, once it is predicted to gain under 4 meV more in the first or 8 meV in the second, and that gain is counted. One that runs out of steps may have up to 50 meV left. The size correction (after Kumagai and Oba) uses a static permittivity of 18 to 20 by axis. Of two sites it is on the one that is lowest at a charge of +1, by 0.73 eV in PBEsol. Its other charges were started only there, and on another site its levels may differ."], "caution": "Some of these results are doubtful; see the notes after them.", "structure": {"cell": {"a": 17.788, "b": 9.055, "c": 9.102}, "sites": [["Ba", "4a", 0, 0, 0], ["Ba", "16g", 0.1462, 0.1697, 0.3342], ["Sb", "8d", 0.1987, 0, 0], ["Sb", "8f", 0, 0.1129, 0.6127]], "relaxed_in": "r²SCAN+rVV10", "starting_structure": "a measured one from the Crystallography Open Database"}, "values": {"host_band_gap_eV": 0.73, "stable_charges": [1, 0, -1], "transition_levels": [{"charges": "+1/0", "above_valence_band_eV": 0.34, "below_conduction_band_eV": 0.38}, {"charges": "0/-1", "above_valence_band_eV": 0.43, "below_conduction_band_eV": 0.3}], "formation_energy_with_fermi_level_at_valence_band_top_eV": {"+1": -0.02, "0": 0.32, "-1": 0.75}, "formation_energy_with_fermi_level_in_mid_gap_eV": 0.32, "growth_for_these_energies": {"favours_the_defect": "most", "chemical_potentials_from_elements_at_0_K_eV": {"Te": -2.38, "Sb": -0.65}, "in_equilibrium_with": ["solid BaTe from the Materials Project", "solid Ba₄Sb₂Te from our own calculations"]}, "unpaired_electrons": {"+1": 0, "0": 1, "-1": 0}}, "ground_state": {"method": "r²SCAN+rVV10", "program": "our DFT code", "energy_above_hull_meV_per_atom": 0, "magnetic_order": "none"}, "notes_on_the_results": {"notes": ["Aligned by the mean electrostatic potential, HSE06's valence-band top lies 0.17 eV below r²SCAN+rVV10's, and its conduction-band bottom 0.14 eV above r²SCAN+rVV10's, whose gap is 0.42 eV with the supercell's settings. These values leave out spin–orbit coupling, which narrows the ground state's gap by 0.02 eV. Unless it is said below, a deep level stays put while those edges move, so its depth changes by that edge's shift.", "At a charge of +1, it has 7 Ba at 3.51 to 3.61 Å, where Sb had 7 Ba at 3.48 to 3.54 Å. At a charge of 0, with one unpaired electron and 55% of the atoms' spin on two Sb, it has 7 Ba at 3.51 to 3.62 Å, where Sb had 7 Ba at 3.48 to 3.54 Å. At a charge of −1, it has 7 Ba at 3.51 to 3.64 Å, where Sb had 7 Ba at 3.48 to 3.54 Å.", "At a charge of +1 the defect can capture an electron from the conduction-band bottom, which frees 0.39 eV. Its luminescence isn't settled, since with the atoms held the charge of 0 didn't stay on the defect, so these numbers are only for information. The atoms then move, by 3.5 amu^½ Å in mass-weighted distance, and give 0.23 eV to phonons, so the emission peaks at 0.16 eV. Of that relaxation, 0.05 eV is the correction for the cell's size, mostly for the ions' polarisation beyond it. The motion and its forces are only those within the cell. By the forces that set off that motion, the phonons' mean energy is 11 meV, and so the Huang–Rhys factor is 21. That makes the band 0.12 eV wide at half its height in the cold, and 0.26 eV at 300 K. The two states' parabolas cross 0.03 eV up, which is the classical barrier to capture without light. Any error in HSE06's gap passes into these energies.", "Not every starting structure settled in the search for a distortion that traps an electron at a charge of +1, so a lower state at a charge of 0 may have been missed.", "With the Fermi level less than 0.02 eV above the valence-band top its energy is below zero, so it would form until it had pushed the Fermi level back.", "By this method, the last electron at a charge of −1 is bound hardly more deeply, if at all, than one that traps itself in the perfect crystal, which gains at least 0.19 eV with its self-interaction avoided. So it may belong or pass to the host, and that charge may not be stable. The charge 0 is stable by only 0.04 eV, which is within this method's error, so it may not be stable at all. Only the nearest neighbours are listed, so longer bonds may be left out.", "The remaining notes are on the crystal's structure and ground state.", "In r²SCAN+rVV10, a gap as narrow as this crystal's is often half the real one, or less."], "on_the_method": {"known_error": "Twenty donors' levels were 0.15 eV from measured ones on average, but the seven deeper than 0.1 eV were 0.4 off and the worst 1.4; formation energies were 0.5 eV off for Schottky and Frenkel pairs, nearly all in halides, and a like calculation of neutral oxygen vacancies was 0.8 eV off."}}, "run_times": {"this_property": ["Our DFT code, r²SCAN single point, 2 runs (18 atoms): 23 s (3×3×3 k-mesh) and 34 s (72 k-points) on 4 vCPUs (Intel Xeon).", "Our DFT code, r²SCAN single point with band energies, 2 runs (18 atoms, 36 k-points): 17 s (bands at 52 k-points) and 17 s (bands at 46 k-points) on 16 vCPUs (AMD EPYC).", "Our DFT code, r²SCAN single point with band energies, 2 runs (18 atoms, 36 k-points): 26 s (bands at 7 k-points) and 2.1 min (bands at 33 k-points) on 4 vCPUs (Intel Xeon).", "Our DFT code, HSE06 single point with band energies (18 atoms, 3×3×3 k-mesh, bands at 5 k-points): 6.2 min on 32 vCPUs (AMD EPYC).", "Our DFT code, r²SCAN single point with band energies (18 atoms, 36 k-points, bands at 4 k-points): 33 s on 4 vCPUs (AMD EPYC).", "Our DFT code, r²SCAN DFPT Γ-point phonons, permittivity and Born charges with their ground state (18 atoms, 36 k-points, further k-points of its own for the field's response): 2.6 min on 16 vCPUs (AMD EPYC).", "pydefect, finite-size charge corrections, 20 runs: 2 to 3 s each on 4 vCPUs (AMD EPYC), summing to 47 s.", "Its runs, timed or not, include those on the perfect crystal, and any on an element, but not those behind its hull of competing phases."]}}